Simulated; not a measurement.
{"subject": "Segregation of Ru in place of Si to the coincidence interface of tetragonal MoSi2(110) with Ta-terminated WC-type TaN(0001)", "series": ["Guests in place of Si at the coincidence interface of tetragonal MoSi2(110) with Ta-terminated WC-type TaN(0001), in which the guest changes", "Ru in place of Si at the interfaces of MoSi2 (C11b), in which the other material or the faces that meet changes"], "method": "Plane-wave PAW r²SCAN, at a cutoff of 510 eV, with no spin–orbit coupling, zero-point energy or entropy. The periodic cell has 135 sites and one guest for every 0.71 nm² of the interface, 9.0 Å from its images. Its size is fixed, and its second interface, whose atoms are held, is 13.6 Å away across the MoSi2. The learned potential PET-MAD proposed forms at the interface from 80 starts. r²SCAN relaxed 7 of those forms, mostly the likeliest to be lowest. The perfect crystal, in a cell of 81 sites, was searched likewise. Throughout, the perfect crystal included, the guest replaces one Si atom. It may prefer another sort of site, which isn't compared here. A guest beside a vacancy wasn't tried, and a large one may lie lower there. Nor was it tried on the sites of the TaN or inside that, where it may lie lower. Relaxations ran to 0.015 eV/Å, looser than the program's default, on 6 k-points with a Gaussian smearing of 0.25 eV. Each energy is a single point on 34 k-points, at a smearing of 0.15 eV, with a search for lower electronic states, extrapolated to no smearing. In those the program solves a few k-points and interpolates to the rest, which isn't its default, and the search's trials take a coarser mesh. The other cells' meshes are about as dense. The other methods are such single points on r²SCAN's lowest structures, scaled to their own volume of MoSi2: PBEsol (480 eV, lengths × 0.9978) and RPBE (480 eV, lengths × 1.0101). Neighbours are an element's atoms up to 1.25 times as far as its nearest. A segregation energy is a form's energy less that of the guest's lowest form in the perfect crystal, so a negative one means that the interface binds it. The perfect crystal's lowest form was also relaxed in r²SCAN in a cell of 432 sites. That changes its lowest energy by -0.01 eV in r²SCAN, +0.01 eV in PBEsol and +0.00 eV in RPBE, and the segregation energies count from there. Whether the guest would dissolve or precipitate isn't tested.", "known_errors": "In our tests on 6 cases at interfaces, twice the area moved the lowest segregation energy by 0.04 eV on average (8% of the mean size, and at most 0.11 eV), and the change in the work of separation by 0.07 eV on average (8% of the mean size, and at most 0.18 eV). Harder searches on other potentials found a form over 0.05 eV lower, in the bulk or at the interface, in none of 20 random cases, and on the faces in 4 of 20. None of those tests had a compound wire or SiO2. In MoSi2 and WSi2 a defect's energy can converge slowly with the cell's size. So a weak binding's sign may differ at a lower coverage. ", "lab_check": "Too few measurements could be compared to pass or fail our segregation energies at interfaces. Against the only one, a loosely measured enthalpy at Al's interface with Al₂O₃, r²SCAN bound the guest too weakly, by 57% of the measured size.", "clean_interface": {"method": "r²SCAN", "surface_cells_of_wire_and_partner": [4, 9], "angle_between_their_shortest_lattice_vectors_deg": 0.1, "wire_strain_percent": 0, "partner_principal_strains_percent": [2.8, 2.5], "wire_thickness_A": 13.6, "partner_thickness_A": 11.0, "wire_atoms_in_a_full_layer": 12, "wire_atoms_added_at_the_interface": 0, "wires_outer_layers": [{"atoms": 12, "spacing_from_the_partners_first_layer_A": 2.36}], "pairs_across_the_interface": {"Mo-N": {"shortest_A": 3.85}, "Mo-Ta": {"shortest_A": 2.56, "within_3.89_A": {"pairs_per_nm2": 24.0, "mean_A": 3.26}}, "Si-N": {"shortest_A": 3.72}, "Si-Ta": {"shortest_A": 2.53, "within_3.37_A": {"pairs_per_nm2": 25.4, "mean_A": 2.82}}}, "work_of_separation_J_m2": 4.58, "work_of_parting_one_layer_within_the_wire_J_m2": 3.77, "found_by": "learned potentials' searches over translations and the number of the wire's formula units, with the lowest forms relaxed in r²SCAN. The orientation and termination were chosen, and the interface was kept sharp."}, "doubts": ["Some of these results are doubtful; see the notes after them."], "in_the_perfect_crystal": [{"form": "in place of Si", "r²SCAN": {"site_without_the_guest": {"neighbours": "9 Si at a mean 2.88 Å and 5 Mo at a mean 2.60 Å", "Voronoi_volume_A3": 13.4}, "guest_to_neighbours_A": {"Mo": [2.49, 2.73, 2.73, 2.73, 2.73], "Si": [2.53, 2.53, 2.53, 2.53, 2.71]}, "guest_Voronoi_volume_A3": 13.4, "largest_move_of_the_host_A": 0.06, "guest_Bader_charge_e": -0.48, "guest_Hirshfeld_moment_muB": 0.0}, "PBEsol": {"guest_Hirshfeld_moment_muB": 0.0}, "RPBE": {"guest_Hirshfeld_moment_muB": 0.0}}], "at_the_interface": [{"form": "in place of Si, 1.0 Å from the plane", "such_places_per_nm2": 1.41, "r²SCAN": {"site_without_the_guest": {"neighbours": "4 Si at a mean 2.63 Å, 4 Mo at a mean 2.68 Å and 3 Ta at a mean 2.85 Å", "Voronoi_volume_A3": 14.4}, "guest_to_neighbours_A": {"Si": [2.45, 2.53, 2.61, 2.96], "Ta": [2.55, 2.58, 2.94], "Mo": [2.72, 2.74, 2.77, 3.04]}, "guest_Voronoi_volume_A3": 14.4, "largest_move_of_the_host_A": 0.11, "guest_Bader_charge_e": -0.9, "guest_Hirshfeld_moment_muB": 0.0, "segregation_energy_eV": -3.26}, "PBEsol": {"guest_Hirshfeld_moment_muB": 0.0}, "RPBE": {"guest_Hirshfeld_moment_muB": 0.0}}, {"form": "in place of Si, 1.1 Å from the plane", "such_places_per_nm2": 1.41, "r²SCAN": {"site_without_the_guest": {"neighbours": "4 Si at a mean 2.62 Å, 4 Mo at a mean 2.64 Å and 2 Ta at a mean 2.75 Å", "Voronoi_volume_A3": 14.3}, "guest_off_that_site_A": 0.32, "guest_to_neighbours_A": {"Si": [2.44, 2.56, 2.58, 2.92], "Ta": [2.47, 2.66], "Mo": [2.68, 2.71, 2.8, 3.01]}, "guest_Voronoi_volume_A3": 14.4, "largest_move_of_the_host_A": 0.15, "guest_Bader_charge_e": -0.91, "guest_Hirshfeld_moment_muB": 0.0, "segregation_energy_eV": -3.0}}, {"form": "in place of Si, 1.1 Å from the plane (the roomiest site)", "such_places_per_nm2": 1.41, "r²SCAN": {"site_without_the_guest": {"neighbours": "4 Si at a mean 2.64 Å, 4 Mo at a mean 2.65 Å and 2 Ta at a mean 2.76 Å", "Voronoi_volume_A3": 14.5}, "guest_off_that_site_A": 0.31, "guest_to_neighbours_A": {"Si": [2.5, 2.62, 2.65, 2.86], "Ta": [2.5, 2.65, 3.13], "Mo": [2.63, 2.69, 2.79, 3.02]}, "guest_Voronoi_volume_A3": 14.5, "largest_move_of_the_host_A": 0.14, "guest_Bader_charge_e": -0.85, "guest_Hirshfeld_moment_muB": 0.0, "segregation_energy_eV": -2.99}}, {"form": "in place of Si, 1.1 Å from the plane", "such_places_per_nm2": 1.41, "r²SCAN": {"site_without_the_guest": {"neighbours": "4 Mo at a mean 2.62 Å, 4 Si at a mean 2.65 Å and 3 Ta at a mean 2.93 Å", "Voronoi_volume_A3": 14.3}, "guest_off_that_site_A": 0.54, "guest_to_neighbours_A": {"Si": [2.49, 2.53, 2.62, 2.97], "Ta": [2.49, 2.63, 3.02], "Mo": [2.69, 2.76, 2.77, 3.04]}, "guest_Voronoi_volume_A3": 14.5, "largest_move_of_the_host_A": 0.45, "guest_Bader_charge_e": -0.89, "guest_Hirshfeld_moment_muB": 0.0, "segregation_energy_eV": -2.95}}, {"form": "in place of Si, 1.1 Å from the plane", "such_places_per_nm2": 1.41, "r²SCAN": {"site_without_the_guest": {"neighbours": "4 Mo at a mean 2.60 Å, 5 Si at a mean 2.79 Å and 3 Ta at a mean 2.91 Å", "Voronoi_volume_A3": 14.4}, "guest_off_that_site_A": 0.47, "guest_to_neighbours_A": {"Ta": [2.54, 2.67, 3.1], "Si": [2.54, 2.61, 2.77, 2.8], "Mo": [2.63, 2.66, 2.7, 3.07]}, "guest_Voronoi_volume_A3": 14.7, "largest_move_of_the_host_A": 0.33, "guest_Bader_charge_e": -0.78, "guest_Hirshfeld_moment_muB": 0.0, "segregation_energy_eV": -2.85}}, {"form": "in place of Si, 1.1 Å from the plane", "such_places_per_nm2": 1.41, "r²SCAN": {"site_without_the_guest": {"neighbours": "4 Si at a mean 2.66 Å, 4 Mo at a mean 2.61 Å and 3 Ta at a mean 2.86 Å", "Voronoi_volume_A3": 14.0}, "guest_to_neighbours_A": {"Si": [2.48, 2.71, 2.71, 2.74], "Mo": [2.58, 2.6, 2.61, 2.89], "Ta": [2.63, 2.69, 3.01]}, "guest_Voronoi_volume_A3": 14.1, "largest_move_of_the_host_A": 0.08, "guest_Bader_charge_e": -0.79, "guest_Hirshfeld_moment_muB": 0.0, "segregation_energy_eV": -2.53}}, {"form": "in place of Si, 3.5 Å from the plane (the tightest site)", "such_places_per_nm2": 1.41, "r²SCAN": {"site_without_the_guest": {"neighbours": "5 Si at a mean 2.57 Å and 5 Mo at a mean 2.60 Å", "Voronoi_volume_A3": 13.0}, "guest_off_that_site_A": 0.31, "guest_to_neighbours_A": {"Si": [2.4, 2.43, 2.44, 2.59, 2.7, 2.78], "Mo": [2.59, 2.64, 2.68, 2.82, 2.84]}, "guest_Voronoi_volume_A3": 13.0, "largest_move_of_the_host_A": 0.15, "guest_Bader_charge_e": -0.68, "guest_Hirshfeld_moment_muB": 0.0, "segregation_energy_eV": -0.54}}], "lowest_form": {"segregation_energy_eV": {"r²SCAN": -3.26, "PBEsol": -3.11, "RPBE": -2.98}, "agreement": "The methods agree on the sign. In r²SCAN, PBEsol and RPBE the interface binds the guest. They span 0.28 eV, or 9% of the largest."}, "cohesion": {"method": "The cell is parted between its two materials by 13 Å of vacuum, with a dipole correction, and relaxed. The change in the work of separation is the guest's energy on the faces less that in its lowest form at the interface (Rice and Wang's measure), so a positive one strengthens it and a negative one embrittles it. This is ideal brittle parting, with no plasticity, and it matters only as far as the guest gathers there. r²SCAN relaxed 3 of the potential's forms on the faces. The two materials stay joined at the cell's second interface.", "lab_check": "This sort missed its lab check, of the sign of a guest's effect on adhesion. With the guest in the lowest form that counted on either face, r²SCAN (in some cases r²SCAN+rVV10) had the right sign in 12 of 13 cases where it lowers a measured adhesion, and in 6 of 11 where it raises one (3 of 11 before we found values on oxides' faces unsound, and stopped counting them). With the guest kept on the wire's face those were 9 of 13 and 9 of 11. Most of the measurements are loose, and a bare face can be far more reactive than a real one.", "doubts": ["Some of these results are doubtful; see the notes after them."], "with_the_guest_on_the_face_of_the_wire": {"form": "in place of Si, 0.2 Å beyond the outermost plane of the face of MoSi2", "r²SCAN": {"site_without_the_guest": {"neighbours": "4 Si at a mean 2.61 Å and 4 Mo at a mean 2.61 Å"}, "guest_to_neighbours_A": {"Si": [2.57, 2.64, 2.64, 2.71], "Mo": [2.57, 2.57, 2.59, 2.77]}, "largest_move_of_the_host_A": 0.07, "guest_Bader_charge_e": -0.37, "guest_Hirshfeld_moment_muB": 0.47, "change_in_work_function_eV": 0.35, "segregation_energy_eV": -3.37}, "PBEsol": {"guest_Hirshfeld_moment_muB": 0.0}, "RPBE": {"guest_Hirshfeld_moment_muB": 0.0}, "change_in_work_of_separation_eV_per_guest": {"r²SCAN": -0.11, "PBEsol": -0.03, "RPBE": -0.12}, "at_this_coverage": {"r²SCAN": {"J_m2": -0.02, "percent_of_the_clean_work": -0.5}}, "agreement": "In r²SCAN and RPBE it lowers the work of separation of the interface. In PBEsol the value is within 0.05 eV of zero. They span 0.09 eV, or 75% of the largest."}, "with_the_guest_on_the_face_of_the_other_material": {"form": "1.8 Å beyond the outermost plane of the face of TaN, with one Si site left empty on the other face", "r²SCAN": {"site_without_the_guest": {"neighbours": "4 Si at a mean 2.61 Å and 4 Mo at a mean 2.61 Å"}, "guest_to_neighbours_A": {"Ta": [2.49, 2.49, 2.49], "N": [3.27]}, "largest_move_of_the_host_A": 0.07, "guest_Bader_charge_e": -0.9, "guest_Hirshfeld_moment_muB": 0.0, "change_in_work_function_eV": -0.57, "segregation_energy_eV": -3.01}, "PBEsol": {"guest_Hirshfeld_moment_muB": 0.0}, "RPBE": {"guest_Hirshfeld_moment_muB": 0.0}, "change_in_work_of_separation_eV_per_guest": {"r²SCAN": 0.25, "PBEsol": 0.77, "RPBE": 0.12}, "at_this_coverage": {"r²SCAN": {"J_m2": 0.06, "percent_of_the_clean_work": 1.2}}, "agreement": "The methods agree on the sign. In r²SCAN, PBEsol and RPBE it raises the work of this parting, which isn't the easiest. They span 0.65 eV, or 84% of the largest."}, "notes_on_the_results": {"doubts": ["In r²SCAN, on the faces, the cell without the guest is magnetic, which may be an artefact.", "The clean MoSi2 parts more easily within itself, so this isn't where the joint would break, and its own atoms may also gain by staying on the other face."]}}, "structure": {"about": "The lowest form at the interface, relaxed in r²SCAN, in Å, from the guest outwards. The interface is normal to z.", "cell": [[9.035, 0.0, 0.0], [4.496, 7.837, 0.0], [-0.118, 0.205, 24.664]], "atoms": "Ru 0.00 0.00 0.00; Si 2.14 1.14 -0.35; Si -2.22 1.16 -0.39; Ta 1.57 -0.31 1.98; Ta -1.62 -0.31 1.98; Si -0.03 -2.50 -0.75; Mo 2.25 -1.42 -0.54; Mo -0.05 2.69 -0.51; Mo -2.33 -1.42 -0.49; Ta -0.01 2.15 2.01; Si -1.14 -0.69 -2.64; Mo 1.10 0.60 -2.77; Ta -0.02 -2.92 1.76; N -0.03 0.51 3.44; Si -1.16 1.91 -2.69; Si 1.13 -2.00 -2.81; N 1.49 -2.06 3.32; N -1.53 -2.07 3.32; Ta 2.96 2.33 1.91; Ta -3.02 2.34 1.90; Si 1.09 3.20 -2.71; Si 3.34 -0.73 -2.81; Mo -3.41 0.60 -2.76; Mo -1.15 -3.35 -2.76; Si 4.44 -0.08 -0.73; Si 2.33 3.83 -0.41; N 3.00 0.58 3.37; N -3.05 0.57 3.37; Ta -3.12 -2.96 1.87; Si 3.35 1.89 -2.73; Si -3.40 -2.02 -2.73; N 1.47 3.16 3.38; N -1.53 3.15 3.37; Ta -4.53 -0.30 1.81; Si -0.02 -0.04 -4.98; Ta 1.49 -0.33 4.79; Ta -1.54 -0.33 4.80; Mo 4.48 2.48 -0.49; Si -4.57 -2.59 -0.39; Ta -0.03 2.28 4.80; Ta -0.02 -2.94 4.72; Si 2.21 1.25 -4.99; Mo -0.04 2.56 -5.01; Si -2.29 1.25 -5.00; Mo -2.28 -1.36 -5.00; Mo 2.23 -1.36 -5.03; Si -0.04 -2.67 -5.01; N -4.53 -2.07 3.34; Ta 2.98 2.29 4.77; Ta -3.05 2.29 4.77; N -0.04 0.54 6.23; Ta -3.03 -2.94 4.76; N 4.49 3.15 3.31; Ta -4.54 -0.32 4.75; N 1.48 -2.08 6.18; N -1.53 -2.07 6.20; Si 2.23 3.87 -5.02; Si 4.51 -0.04 -5.02; N 3.00 0.55 6.21; Ta -5.97 -2.97 1.89; N -3.04 0.54 6.21; Si 5.60 3.19 -2.72; Mo -5.68 -3.32 -2.75; N 1.48 3.15 6.22; N -1.54 3.15 6.20; Mo 4.48 2.56 -5.02; Si -4.55 -2.68 -5.00; Mo 1.10 0.60 -7.26; Si -1.17 -0.71 -7.25; Si -1.15 1.92 -7.27; Si 1.12 -2.01 -7.28; Si 6.66 3.87 -0.42; Ta 1.47 -0.33 7.62; Ta -1.53 -0.33 7.67; N -4.53 -2.07 6.19; Ta -0.03 2.28 7.65; Si 1.07 3.21 -7.27; Si 3.35 -0.72 -7.28; Mo -3.42 0.61 -7.28; Mo -1.15 -3.31 -7.28; Ta -0.03 -2.94 7.60; Si 3.37 1.92 -7.25; Ta -6.04 -2.94 4.75; Si -3.40 -2.00 -7.25; N 4.48 3.15 6.19; Ta 2.99 2.28 7.65; Ta -3.04 2.28 7.63; Ta -3.03 -2.94 7.64; Ta -4.54 -0.34 7.63; N -0.02 0.54 9.08; Si 6.75 3.87 -5.00; N 1.44 -2.05 8.97; N -1.53 -2.09 9.08; Si -0.01 -0.03 -9.47; N 3.01 0.53 9.05; N -3.04 0.54 9.09; N -1.54 3.16 9.04; N 1.48 3.15 9.05; Si 5.61 3.22 -7.26; Si 2.20 1.25 -9.47; Mo -5.67 -3.31 -7.28; Mo -0.03 2.56 -9.54; Mo -2.30 -1.35 -9.52; Si -2.30 1.27 -9.54; Si -0.02 -2.65 -9.55; Mo 2.24 -1.36 -9.56; Ta -6.05 -2.94 7.60; N -4.54 -2.09 9.03; Si 4.49 -0.04 -9.54; Ta 1.51 -0.32 10.45; N 4.49 3.13 9.04; Si -2.27 -3.95 -9.54; Si 2.26 -3.96 -9.58; Ta -1.52 -0.36 10.60; Ta 0.00 2.35 10.50; Mo 4.49 2.59 -9.53; Ta -0.03 -2.98 10.44; Si -4.54 -2.66 -9.56; Ta -2.99 2.27 10.50; Ta 3.03 2.27 10.59; Ta -3.08 -3.03 10.53; Ta -4.53 -0.39 10.50; Si -1.11 -0.70 -11.55; Mo 1.06 0.60 -11.76; Si -1.19 1.86 -11.87; Si 3.32 1.90 -11.55; Si 1.17 -2.02 -12.00; Mo -1.16 -3.26 -11.78; Mo -3.46 0.64 -11.77; Si 1.16 3.15 -11.88; Si 3.27 -0.66 -11.90; Ta -6.15 -2.87 10.39; Si -3.37 -1.90 -11.87; Mo -5.54 -3.37 -11.78; Si 5.56 3.28 -11.89"}, "notes_on_the_results": {"doubts": ["In the perfect crystal's larger cell, r²SCAN's final single point has forces of up to 0.28 eV/Å, so that form may lie somewhat lower."]}, "run_times": ["relaxations with the learned potential PET-MAD, which propose the guest's sites, 3 runs (81 to 135 atoms): 53 to 211 s each on 16 vCPUs (AMD EPYC, Intel Xeon).", "r²SCAN relaxation, 13 runs (81 to 135 atoms): 67 to 1,153 s each on 8 vCPUs (AMD EPYC, AMD EPYC 9755, Intel Xeon).", "r²SCAN single point, with a search for lower electronic states, in the DFT code, 4 runs (81 atoms): 231 to 616 s each on 8 vCPUs (AMD EPYC, Intel Xeon).", "PBEsol stresses of the perfect crystal, for its lattice, in the DFT code (3 atoms): 20 s on 16 vCPUs (AMD EPYC).", "PBEsol single point, with a search for lower electronic states, in the DFT code, 4 runs (81 atoms): 105 to 335 s each on 8 vCPUs (AMD EPYC, Intel Xeon).", "RPBE stresses of the perfect crystal, for its lattice, in the DFT code (3 atoms): 19 s on 16 vCPUs (AMD EPYC).", "RPBE single point, with a search for lower electronic states, in the DFT code, 4 runs (81 atoms): 97 to 214 s each on 8 vCPUs (AMD EPYC, Intel Xeon).", "r²SCAN single point, with a search for lower electronic states, in the DFT code (135 atoms): 815 s on 16 vCPUs (AMD EPYC).", "r²SCAN single point, with a search for lower electronic states, in the DFT code, 11 runs (135 to 432 atoms): 49 to 152 s each on one H100.", "PBEsol single point, with a search for lower electronic states, in the DFT code, 5 runs (135 to 432 atoms): 29 to 85 s each on one H100.", "PBEsol single point, with a search for lower electronic states, in the DFT code, 2 runs (135 atoms): 23 to 97 s each on one H200.", "RPBE single point, with a search for lower electronic states, in the DFT code, 5 runs (135 to 432 atoms): 25 to 93 s each on one H100.", "RPBE single point, with a search for lower electronic states, in the DFT code, 2 runs (135 atoms): 31 to 83 s each on one H200.", "r²SCAN relaxation, in which at least one calculation stopped for want of memory, 4 runs: 716 to 876 s each on 8 vCPUs (AMD EPYC, AMD EPYC 9755).", "r²SCAN relaxation (135 atoms): 16 s on one H200.", "r²SCAN relaxation, 4 runs (135 to 432 atoms): 18 to 24 s each on one H100.", "r²SCAN single point, with a search for lower electronic states, in the DFT code (135 atoms): 166 s on one H200.", "r²SCAN single point, with a search for lower electronic states, in the DFT code, in which at least one calculation stopped for want of memory, 2 runs: 128 to 162 s each on 16 vCPUs (AMD EPYC).", "rev-vdW-DF2 stresses of the perfect crystal, for its lattice, in the DFT code (3 atoms): 36 s on 16 vCPUs (Intel Xeon).", "rev-vdW-DF2 single point, with a search for lower electronic states, in the DFT code, 2 runs (81 atoms): 126 to 135 s each on 8 vCPUs (AMD EPYC).", "rev-vdW-DF2 single point, with a search for lower electronic states, in the DFT code, 2 runs (432 atoms): 25 to 35 s each on one H100."]}